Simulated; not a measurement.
{"formula": "Y4AgTe2Se", "space_group": "P2/m", "property": "orbital make-up of the electronic states", "method": {"name": "r²SCAN+rVV10, with Löwdin's projections of the states", "program": "our DFT code", "known_error": "In our tests on 61 crystals, our DFT code and VASP agreed within 0.05 eV on a centre and 1 point on a share nine times in ten, but another choice of orbitals often changes a share by 10 to 60% of itself, and typically moves a centre by 0.1 eV, or by 0.3 for an early metal's d and 0.7 for a metal's p."}, "notes": ["Our DFT code projects the states on free atoms' orbitals, made orthogonal by Löwdin's method, and our own script averages over energy, so counts and shares are approximate.", "A shell's centre is the mean energy of the middle 80% of its filled states, over all its element's atoms, and its marks are the means around their 10% and 90% points. Its count includes its share of the bonds, so a formally empty shell has one too.", "Energies are from the Fermi level, and states are counted down to −12 eV, or −17 for Y 4d, Te 5s, Te 5p and Se 4p. A shell may have gaps between its marks, so its centre is a mean and needn't be a level. Weight in a distant band can pull a mark far out, and the centre too.", "Densities of states are of both spins, and are converged to about 5%, except beside narrow peaks and in dips. Those at the Fermi level are averaged over about 0.1 eV, so beside a steep edge they take in its tail.", "The rest of the states lies in shells that aren't named, such as most elements' outer s, or in no orbital, as between the atoms. Most metals' empty p shells aren't projected on, so their neighbours' counts and shares take in part of that weight.", "The d shell of Y is wide enough to take in part of the neighbours' states, so its weight in the filled states and at the Fermi level can be too high.", "These states are calculated without spin–orbit coupling, which would split Se 4p and Te 5p."], "structure": {"cell": {"a": 7.396, "b": 4.134, "c": 7.448, "beta": 108.38}, "sites": [["Ag", "1a", 0, 0, 0], ["Y", "2m", 0.2275, 0, 0.7421], ["Y", "2n", 0.2276, 0.5, 0.2406], ["Te", "1e", 0.5, 0.5, 0], ["Te", "1g", 0.5, 0, 0.5], ["Se", "1f", 0, 0.5, 0.5]], "relaxed_in": "r²SCAN+rVV10", "starting_structure": "a calculated one from the Alexandria database"}, "values": {"filled_shells": {"Ag 4d": {"electrons_per_atom": 9.7, "centre_eV": -5.53, "lower_mark_eV": -5.7, "upper_mark_eV": -5.2}, "Y 4d": {"electrons_per_atom": 2.2, "centre_eV": -2.72, "lower_mark_eV": null, "upper_mark_eV": -0.2}, "Te 5s": {"electrons_per_atom": 1.6, "centre_eV": -12.54, "lower_mark_eV": -12.8, "upper_mark_eV": -11.9}, "Te 5p": {"electrons_per_atom": 4.5, "centre_eV": -4.16, "lower_mark_eV": -5.6, "upper_mark_eV": -3.1}, "Se 4p": {"electrons_per_atom": 4.6, "centre_eV": -4.87, "lower_mark_eV": -5.8, "upper_mark_eV": -3.8}}, "states_at_the_fermi_level_per_eV_per_atom": 0.58, "mean_states_per_eV_per_atom_in_ranges_from_the_fermi_level": {"−1.5 to 0 eV": 0.42, "−0.3 to 0 eV": 0.61, "0 to 0.3 eV": 0.5, "0 to 1.5 eV": 0.55}, "shares_at_the_fermi_level_percent": {"Y 4d": 78, "Te 5p": 5, "Se 4p": 1, "Ag 4d": 1, "the rest": 15}, "states_at_the_fermi_level_per_eV_per_atom_of_its_element": {"Ag 4d": 0.046, "Y 4d": 0.9, "Te 5s": 0.005, "Te 5p": 0.12, "Se 4p": 0.054}}, "ground_state": {"method": "r²SCAN+rVV10", "program": "our DFT code", "energy_above_hull_meV_per_atom": 47, "magnetic_order": "none"}, "notes_on_the_results": {"notes": ["Part of Y 4d lies far down, among the s bands, which pull its lower mark down to −7.8 eV, so that isn't given as a value.", "Within 1.5 eV of the Fermi level the density of states, per eV and atom and averaged over about 0.1 eV, is highest (0.82) at the upper end of that range. Unaveraged, it is under 0.002, as in a gap or a very light band, from about −2.52 to −1.37 eV."]}, "run_times": {"this_property": ["Our DFT code, r²SCAN+rVV10 single point with density of states (8 atoms, 225 k-points, 1,600-point k-mesh for the density of states): 49 s on 16 vCPUs (AMD EPYC)."]}}